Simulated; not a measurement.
{"material": "amorphous SiO₂/largely crystalline HfO₂ with an oxide layer of 50% Dy and 50% Nb", "family": "dipole layers between amorphous silica and largely crystalline hafnia", "design": {"dopant": "Dy", "codopant": "Nb", "share": 50}, "added_cations_1e14_per_cm2": {"Dy": 3.63, "Nb": 3.63}, "method": "Learned potentials made this structure. NEP89 quenched the two films, and PET-MAD relaxed them, and then, with every mass set to 25 u, melted the middle of the stack at 5000 K, held it at 3200 K for 4.5 ps, cooled it to 1400 K in 9 ps and then to 100 K, and relaxed it. r²SCAN in our DFT code at 500 eV (PAW, Γ point, dipole correction) then relaxed it for up to 12 steps, towards 0.12 eV/Å. Atoms tagged 0 stayed where the potentials put them, and those tagged 2 moved as one body. The undoped stacks' and crystalline oxides' values were calculated beforehand in our DFT code, with the same PAW files. A threshold shift is the vacuum step of a blank, which is the same stack with a layer of HfO₂, less this stack's. The learned potential is poor for open 4f shells, so it melted Y in place of Dy, and only the DFT relaxation tells the two apart. There Dy is trivalent, with its 4f electrons held in the core, so their levels are left out of the gap.", "check_against_measurements": "This method missed its check: for six elements, differences between mean shifts were 0.32 V off, where 0.25 was allowed and predicting no change gives 0.44. That supports a large change's direction, and not its size. The other quantities are unchecked. Measured with Dy alone, in other stacks: about −0.25 V from a 1 nm cap, of which an unknown share reached the interface (Van Elshocht et al., Journal of Vacuum Science and Technology B 27, 209, 2009). No measured shift was compared for Nb.", "limits": "There is no silicon channel, gate metal or fixed charge, and the layer was put at the interface by hand. The potentials have no explicit long-range electrostatics. PET-MAD's energies favour large dipoles more than r²SCAN's do, so it probably exaggerates differences between layers. The slab's free faces can set its gap. The melt's height is fixed by an assumed volume for each oxide, which the added thickness mostly repeats.", "note": "This is one small glass. Its step scatters from glass to glass by 0.6 to 1.2 V, depending on the layer, so only the mean of many is a prediction. A state's shares are as our DFT code divides it among the atoms, and another division would give other shares.", "caution": "Some of these results are doubtful; see the notes after them.", "zero_of_the_shifts": "The blank only adds HfO₂ to HfO₂, which should shift nothing, yet its vacuum step lies 0.26 ± 0.05 V from that of the stack with no layer, for an unknown cause. So the zero of these shifts is unsure by about that much, and those from the blank were mostly more negative than the measured ones.", "threshold_shift_of_all_cells_V": {"mean": -0.308, "standard_error": 0.074, "cells": 126, "mean_from_the_stack_with_no_layer": -0.041}, "r2SCAN": {"vacuum_step_hafnia_less_silica_eV": -1.135, "slab_gap_eV": 3.438, "highest_filled_state_shares": {"Si": 0.0, "O": 0.95, "Hf": 0.05, "Nb": 0.0, "Dy": 0.0}, "lowest_empty_state_shares": {"Si": 0.01, "O": 0.31, "Hf": 0.03, "Nb": 0.63, "Dy": 0.01}, "threshold_shift_V": -1.17, "largest_force_left_eV_per_angstrom": 0.059, "dopants": {"Dy": {"effective_coordination_number": 4.87, "oxygen_bond_angstrom": 2.217, "share_of_its_oxygens_on_Si": 0.37, "share_of_its_oxygens_on_Hf": 0.42}, "Nb": {"effective_coordination_number": 4.64, "oxygen_bond_angstrom": 1.923, "share_of_its_oxygens_on_Si": 0.39, "share_of_its_oxygens_on_Hf": 0.39}}, "Si_O_Si_bridges": 41, "oxygens_on_one_Si": 14, "O_O_bonds": 0}, "structure_from_the_learned_potentials": {"cell_angstrom": [10.5, 10.5, 30.0], "elements": "Si O Si Si Si O O Si O O Si O O O O O Si O Si O O O O Si O Si Si O O O O Si O O O Si Si Si O O O Si Si Si Si O Si O O O O O O Si O O Si O O O O O O O O O Si O O Si O O Hf Hf O O O O Hf O Hf O O O O O O O Hf O O O O Hf Hf O O O Hf Hf O O Hf Hf O O O Hf O O O O O O O Hf Hf O Hf O O O O O O O O Hf O Hf O Hf Hf O O Hf O Hf O Hf O Hf Hf O O O Nb O O O Dy O Nb Nb O Dy O Dy O O O O O O O Dy O Nb", "tags": "000101000001100001110101011000110100001110110110101011000011010011101011212221211122111211212222122122212211221122212211112211121211211221221111111111111111111111111111", "positions_angstrom": [[4.517, 4.554, 6.442], [3.075, 4.313, 7.136], [4.161, 9.939, 6.459], [8.694, 10.304, 13.182], [8.043, 7.101, 6.525], [4.01, 0.894, 10.555], [4.951, 3.144, 5.786], [3.866, 0.668, 8.94], [1.1, 3.578, 8.802], [8.564, 9.489, 8.891], [5.426, 1.963, 6.803], [10.295, 9.934, 13.187], [8.25, 10.388, 11.6], [9.339, 2.092, 8.53], [1.422, 2.11, 6.695], [8.844, 5.83, 5.928], [1.598, 0.598, 7.276], [7.3, 0.023, 20.713], [3.112, 1.378, 11.854], [8.762, 7.971, 11.04], [9.036, 8.365, 6.587], [5.019, 4.816, 12.028], [6.899, 2.22, 7.368], [8.132, 6.88, 12.043], [2.257, 0.732, 8.754], [5.294, 6.262, 11.397], [9.008, 9.446, 10.458], [7.51, 6.721, 8.023], [4.508, 1.939, 8.157], [8.569, 0.456, 6.634], [3.985, 7.239, 11.444], [2.61, 6.912, 12.234], [5.689, 4.797, 7.549], [2.339, 3.985, 13.93], [2.621, 10.382, 6.24], [6.006, 6.187, 8.321], [9.541, 4.578, 6.644], [8.461, 1.982, 7.149], [2.961, 6.79, 13.789], [5.75, 6.068, 9.871], [0.105, 9.803, 10.607], [9.264, 9.726, 7.423], [1.698, 4.084, 12.426], [2.702, 6.895, 15.383], [1.624, 3.633, 7.249], [2.214, 2.741, 11.625], [0.895, 9.6, 12.011], [5.227, 0.574, 5.988], [8.579, 5.487, 11.377], [0.638, 4.596, 6.385], [0.102, 4.228, 12.674], [5.017, 7.252, 7.6], [2.124, 0.136, 12.323], [2.837, 1.86, 17.372], [9.304, 4.631, 8.278], [4.519, 5.859, 5.451], [5.155, 7.275, 5.974], [0.322, 10.137, 7.468], [8.868, 7.647, 18.77], [7.476, 9.061, 16.725], [6.736, 7.377, 5.59], [2.087, 5.474, 11.688], [4.384, 8.617, 5.553], [4.37, 9.854, 8.099], [8.922, 10.366, 18.797], [9.539, 3.258, 10.677], [9.137, 4.108, 11.999], [8.979, 3.137, 6.127], [4.112, 1.592, 13.102], [10.008, 3.449, 9.162], [2.672, 8.476, 15.712], [7.974, 9.191, 14.184], [3.753, 2.875, 23.029], [1.932, 6.392, 20.401], [8.996, 1.464, 22.543], [3.755, 1.503, 24.503], [2.006, 3.993, 22.726], [5.397, 10.484, 15.072], [0.254, 2.878, 23.024], [3.933, 0.098, 20.629], [5.662, 1.258, 20.445], [10.346, 3.091, 14.924], [5.502, 1.464, 22.543], [3.751, 6.763, 24.474], [2.066, 4.712, 19.204], [5.638, 2.736, 19.061], [7.249, 7.87, 20.815], [2.008, 9.25, 22.715], [5.487, 6.607, 20.297], [2.009, 1.838, 15.92], [7.254, 4.324, 24.547], [0.236, 7.784, 20.869], [3.75, 4.321, 24.549], [0.257, 8.133, 22.995], [5.502, 5.471, 24.112], [9.002, 3.99, 22.732], [5.725, 10.469, 18.793], [3.759, 9.559, 24.533], [9.006, 0.208, 24.12], [10.385, 6.196, 17.256], [5.501, 3.991, 22.737], [0.256, 4.323, 24.542], [7.256, 8.13, 22.999], [3.897, 3.906, 19.314], [0.253, 6.763, 24.467], [5.499, 6.718, 22.521], [3.695, 2.585, 20.849], [9.009, 6.475, 20.417], [5.511, 9.248, 22.718], [2.006, 6.723, 22.516], [8.942, 5.658, 15.832], [3.89, 5.406, 20.693], [7.251, 1.505, 24.504], [0.258, 9.561, 24.533], [0.256, 1.504, 24.494], [9.015, 1.134, 20.431], [3.758, 8.13, 22.996], [7.251, 6.763, 24.475], [7.385, 3.803, 19.114], [3.656, 7.898, 20.593], [6.58, 6.7, 15.89], [3.609, 0.45, 17.252], [8.998, 6.719, 22.517], [7.26, 9.56, 24.538], [0.503, 4.133, 17.239], [3.571, 3.309, 17.272], [0.217, 0.033, 20.703], [2.005, 5.471, 24.105], [9.277, 5.149, 18.762], [7.251, 2.877, 23.03], [0.369, 2.507, 20.894], [7.319, 9.149, 19.082], [9.003, 5.471, 24.108], [1.888, 2.041, 18.714], [7.207, 5.353, 20.387], [5.509, 0.209, 24.122], [2.009, 1.467, 22.541], [0.272, 3.775, 19.337], [9.006, 9.248, 22.716], [2.009, 0.209, 24.119], [5.542, 7.949, 18.783], [1.994, 0.951, 20.501], [4.025, 9.377, 19.046], [1.394, 5.923, 15.745], [0.201, 5.249, 20.781], [1.515, 8.108, 12.056], [5.606, 5.256, 16.488], [8.734, 6.912, 13.547], [2.103, 9.89, 19.072], [9.899, 7.956, 16.246], [8.194, 3.395, 15.381], [7.979, 3.552, 12.999], [7.135, 0.046, 15.611], [8.35, 7.442, 15.364], [6.522, 7.027, 12.152], [5.695, 3.193, 13.065], [7.179, 4.257, 17.161], [0.154, 9.051, 19.018], [5.268, 5.287, 18.5], [8.145, 1.068, 14.048], [1.208, 7.073, 18.536], [5.871, 4.02, 15.017], [9.042, 2.612, 18.993], [7.327, 2.589, 20.915], [7.469, 1.596, 16.481], [3.284, 10.46, 15.102], [3.924, 6.089, 16.11], [1.353, 3.698, 15.577]]}, "structure_after_r2SCAN": {"cell_angstrom": [10.5, 10.5, 30.0], "elements": "Si O Si Si Si O O Si O O Si O O O O O Si O Si O O O O Si O Si Si O O O O Si O O O Si Si Si O O O Si Si Si Si O Si O O O O O O Si O O Si O O O O O O O O O Si O O Si O O Hf Hf O O O O Hf O Hf O O O O O O O Hf O O O O Hf Hf O O O Hf Hf O O Hf Hf O O O Hf O O O O O O O Hf Hf O Hf O O O O O O O O Hf O Hf O Hf Hf O O Hf O Hf O Hf O Hf Hf O O O Nb O O O Dy O Nb Nb O Dy O Dy O O O O O O O Dy O Nb", "tags": "000101000001100001110101011000110100001110110110101011000011010011101011212221211122111211212222122122212211221122212211112211121211211221221111111111111111111111111111", "positions_angstrom": [[4.517, 4.554, 6.442], [3.075, 4.313, 7.136], [4.161, 9.939, 6.459], [8.979, 10.268, 13.143], [8.043, 7.101, 6.525], [4.147, 0.89, 10.519], [4.951, 3.144, 5.786], [3.866, 0.668, 8.94], [1.1, 3.578, 8.802], [8.564, 9.489, 8.891], [5.426, 1.963, 6.803], [10.553, 9.855, 13.076], [8.417, 10.353, 11.598], [9.339, 2.092, 8.53], [1.422, 2.11, 6.695], [8.844, 5.83, 5.928], [1.598, 0.598, 7.276], [7.988, 0.067, 20.652], [3.316, 1.448, 11.823], [9.087, 7.964, 11.005], [9.036, 8.365, 6.587], [5.31, 4.908, 12.168], [6.899, 2.22, 7.368], [8.421, 6.892, 12.007], [2.257, 0.732, 8.754], [5.555, 6.302, 11.417], [9.163, 9.459, 10.419], [7.51, 6.721, 8.023], [4.508, 1.939, 8.157], [8.569, 0.456, 6.634], [4.288, 7.324, 11.415], [2.866, 7.036, 12.118], [5.689, 4.797, 7.549], [2.674, 4.156, 13.806], [2.621, 10.382, 6.24], [6.006, 6.187, 8.321], [9.541, 4.578, 6.644], [8.461, 1.982, 7.149], [3.15, 7.017, 13.683], [5.846, 5.977, 9.871], [0.244, 9.895, 10.485], [9.264, 9.726, 7.423], [1.992, 4.196, 12.328], [3.165, 7.0, 15.296], [1.624, 3.633, 7.249], [2.529, 2.86, 11.539], [1.11, 9.667, 11.848], [5.227, 0.574, 5.988], [8.824, 5.485, 11.344], [0.638, 4.596, 6.385], [0.388, 4.246, 12.566], [5.017, 7.252, 7.6], [2.252, 0.269, 12.203], [3.627, 2.097, 17.267], [9.304, 4.631, 8.278], [4.519, 5.859, 5.451], [5.155, 7.275, 5.974], [0.322, 10.137, 7.468], [9.565, 7.686, 18.692], [7.952, 9.087, 16.716], [6.736, 7.377, 5.59], [2.337, 5.593, 11.586], [4.384, 8.617, 5.553], [4.37, 9.854, 8.099], [9.615, 10.406, 18.745], [9.62, 3.204, 10.685], [9.38, 4.12, 11.994], [8.979, 3.137, 6.127], [4.324, 1.598, 13.08], [10.008, 3.449, 9.162], [3.27, 8.558, 15.728], [8.289, 9.179, 14.173], [4.461, 2.904, 22.988], [2.6, 6.476, 20.355], [9.705, 1.493, 22.502], [4.464, 1.532, 24.462], [2.714, 4.022, 22.686], [5.91, 10.651, 14.977], [0.963, 2.908, 22.983], [4.622, 0.132, 20.6], [6.353, 1.308, 20.411], [10.777, 3.157, 14.929], [6.21, 1.494, 22.502], [4.459, 6.792, 24.433], [2.748, 4.83, 19.17], [6.307, 2.844, 19.102], [7.967, 7.909, 20.766], [2.716, 9.279, 22.674], [6.146, 6.647, 20.266], [2.669, 2.128, 15.909], [7.962, 4.353, 24.506], [0.924, 7.849, 20.822], [4.458, 4.35, 24.508], [0.965, 8.162, 22.954], [6.21, 5.5, 24.072], [9.71, 4.019, 22.691], [6.387, 10.548, 18.736], [4.468, 9.588, 24.492], [9.715, 0.238, 24.08], [10.879, 6.344, 17.232], [6.21, 4.02, 22.696], [0.964, 4.352, 24.501], [7.965, 8.159, 22.958], [4.532, 3.956, 19.351], [0.961, 6.792, 24.426], [6.207, 6.747, 22.48], [4.386, 2.606, 20.859], [9.66, 6.536, 20.378], [6.219, 9.277, 22.677], [2.714, 6.752, 22.476], [9.424, 5.683, 15.851], [4.572, 5.432, 20.735], [7.959, 1.534, 24.463], [0.966, 9.59, 24.492], [0.964, 1.533, 24.453], [9.716, 1.175, 20.382], [4.466, 8.16, 22.956], [7.959, 6.792, 24.434], [8.109, 3.83, 19.072], [4.294, 7.944, 20.522], [7.015, 6.66, 15.919], [4.29, 0.644, 17.112], [9.706, 6.748, 22.477], [7.968, 9.589, 24.497], [1.128, 4.272, 17.231], [4.463, 3.488, 17.213], [0.936, 0.102, 20.651], [2.713, 5.5, 24.065], [9.884, 5.186, 18.753], [7.959, 2.906, 22.989], [1.107, 2.569, 20.822], [7.992, 9.206, 19.017], [9.712, 5.5, 24.067], [2.798, 2.264, 18.691], [7.84, 5.401, 20.306], [6.217, 0.238, 24.081], [2.718, 1.496, 22.5], [0.961, 3.881, 19.301], [9.714, 9.277, 22.675], [2.717, 0.238, 24.078], [6.222, 8.026, 18.792], [2.712, 1.049, 20.446], [4.698, 9.446, 19.014], [1.85, 6.066, 15.698], [0.863, 5.318, 20.739], [1.803, 8.216, 11.787], [5.989, 5.208, 16.517], [9.012, 6.876, 13.512], [2.799, 10.044, 18.954], [10.321, 8.012, 16.13], [8.602, 3.461, 15.358], [8.269, 3.59, 13.043], [7.619, 0.107, 15.614], [8.733, 7.441, 15.349], [6.819, 7.104, 12.048], [5.982, 3.213, 13.109], [7.643, 4.291, 17.168], [0.865, 9.129, 18.998], [5.744, 5.455, 18.465], [8.593, 1.064, 14.036], [1.811, 7.124, 18.473], [6.313, 3.96, 15.036], [9.766, 2.649, 18.939], [8.056, 2.622, 20.864], [8.036, 1.633, 16.485], [3.813, 10.567, 15.064], [4.396, 6.082, 15.863], [1.78, 3.854, 15.496]]}, "notes_on_the_results": {"known_limit": "Where our DFT code holds a lanthanide's 4f shell in the core, it uses pslibrary's PAW files with an added f projector. That projector was set by agreement with VASP, so a repeat in VASP isn't wholly independent. "}, "run_times": ["melt and quench of 2 cells with the learned potential PET-MAD, 64 runs (168 atoms): 1,987 to 5,715 s each on 4 vCPUs (AMD EPYC, Intel Xeon).", "r²SCAN relaxation in our DFT code, 127 runs (168 atoms): 121 to 622 s each on 16 vCPUs (AMD EPYC, Intel Xeon).", "HSE06 single point in our DFT code, 4 runs (168 atoms): 424 to 1,151 s each on 16 vCPUs (AMD EPYC, Intel Xeon)."]}